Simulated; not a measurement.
{"formula": "BaSc2Si3O10", "space_group": "P2_1/m", "property": "point defect", "of": {"defect": "Ba vacancy"}, "method": {"name": "DD-RSH-CAM supercell at one k-point, with the atoms held where r²SCAN left them after a search in PBEsol, and corrected for its size", "program": "VASP 6.6.1, with our DFT code for the band gap and the permittivities, and pydefect 0.10.1 for the correction"}, "notes": ["Charges from +4 to −2 were calculated, in a supercell of 96 atoms whose images lie 9.6 Å apart. There, at one mean-value k-point, away from Γ, VASP relaxed 51 defect structures with PBEsol, and then, with r²SCAN, the best at each charge that the defect held. A relaxation stops, often at its first step in the second functional, once it is predicted to gain under 4 meV more in the first or 8 meV in the second, and that gain is counted. One that runs out of steps may have up to 50 meV left. The size correction (after Kumagai and Oba) uses a static permittivity of 9.6 to 10.5 by axis.", "Only the nearest neighbours are listed, so longer bonds may be left out.", "The remaining notes are on the crystal's structure and ground state.", "The gap in r²SCAN is typically 20 to 30% too narrow, by our tests."], "caution": "Some of these results are doubtful; see the notes after them.", "values": {"host_band_gap_eV": 8.78, "stable_charges": null, "transition_levels": [{"charges": "+4/+2", "above_valence_band_eV": null, "below_conduction_band_eV": null}, {"charges": "+2/+1", "above_valence_band_eV": 1.68, "below_conduction_band_eV": 7.1}, {"charges": "+1/-1", "above_valence_band_eV": null, "below_conduction_band_eV": null}, {"charges": "-1/-2", "above_valence_band_eV": 2.76, "below_conduction_band_eV": 6.02}]}, "structure": {"cell": {"a": 5.281, "b": 11.948, "c": 6.602, "beta": 107.19}, "sites": [["Ba", "2e", 0.2396, 0.25, 0.4758], ["Sc", "4f", 0.1518, 0.6018, 0.1777], ["Si", "2e", 0.427, 0.25, 0.0121], ["Si", "4f", 0.3028, 0.5537, 0.7104], ["O", "2e", 0.1238, 0.25, 0.8614], ["O", "2e", 0.6539, 0.25, 0.8928], ["O", "4f", 0.102, 0.5424, 0.8577], ["O", "4f", 0.1482, 0.6116, 0.4865], ["O", "4f", 0.4566, 0.0608, 0.6989], ["O", "4f", 0.4587, 0.1424, 0.1686]], "relaxed_in": "r²SCAN", "starting_structure": "a measured one from the Crystallography Open Database"}, "ground_state": {"method": "r²SCAN", "program": "our DFT code", "energy_above_hull_meV_per_atom": 0, "magnetic_order": "none"}, "notes_on_the_results": {"notes": ["VASP then ran DD-RSH-CAM on seven of the defect's structures and on the perfect cell, with the atoms held. Those are the states that were stable in r²SCAN or might become so, and the hybrid hasn't tested any other charge. The valence-band top is the perfect cell's highest level, moved by r²SCAN's step from its k-point to the true top, and the gap of 8.8 eV is DD-RSH-CAM's by our DFT code. DD-RSH-CAM's share of exact exchange falls from 100% at short range to 31% at long range, which is the inverse of the crystal's electronic permittivity, and is half way between at 0.3 Å.", "At a charge of 0 its lowest structure was run only without spin, between two states that have spin. So a lower state there may have been missed, and the level that skips it isn't settled.", "A hybrid can put a charge's structures and spins in another order than r²SCAN does, and tends to favour bonds between anions. So any other one that r²SCAN had relaxed was to be repeated too, if by r²SCAN's differences of energy it would come within 0.2 eV of being stable in DD-RSH-CAM, within 0.5 eV at a charge that DD-RSH-CAM hadn't yet run, or within 0.8 eV where it has more such bonds than r²SCAN's choice. One such state at a charge of +3 was left out, since r²SCAN holds its carriers only loosely. It may be stable all the same. No other came so near.", "As the Fermi level rises through the gap, the defect's charge seems to go from +4 to +2, then +1, then −1, then −2. (+4/+2) isn't settled: at a charge of +3, its electron might trap itself in so polar a crystal, and no distortion that would trap it was calculated. Whatever that state's energy, the charges +4 and +2 cross 0.88 eV above the valence-band top and 7.90 eV below the conduction-band bottom. The charge of +2 may not be stable at all, since the state at a charge of +3 may lie lower. (+2/+1) lies 1.68 eV above the valence-band top and 7.10 eV below the conduction-band bottom. (+1/−1) isn't settled, and came out 2.45 eV above the valence-band top and 6.33 eV below the conduction-band bottom. It takes more than one electron at once (negative U), and there the charge 0 lies 0.13 eV higher. (−1/−2) lies 2.76 eV above the valence-band top and 6.02 eV below the conduction-band bottom.", "At a charge of −2, its 8 nearest O (at first 2.70 to 2.97 Å away) move about 0.1 Å outwards. At a charge of −1, with one unpaired electron and 76% of the atoms' spin on one O, its 8 nearest O (at first 2.70 to 2.97 Å away) move by up to 0.2 Å outwards. At a charge of +1, with one unpaired electron and 87% of the atoms' spin on one O, one O atom nearby moves 2.6 Å, and then has 1 O at 1.37 Å. At a charge of +2, one O atom nearby moves 2.1 Å, and then has 2 O at 1.44 to 1.48 Å. At a charge of +4, one O atom nearby moves 2.0 Å, and then has 2 O at 1.44 to 1.47 Å, while 2 other O atoms move 1.2 Å, and 5 atoms have between them formed 3 O–O bonds of 1.44 to 1.49 Å.", "At a charge of +2, DD-RSH-CAM leaves a force of 2.2 eV/Å, net of any in the perfect cell, on an atom, so that state might gain up to some tenths of an eV by relaxing. With self-interaction taken out, the study in r²SCAN traps a hole 1.99 eV from the valence-band top, at a charge of −1. Methods can differ by half an eV or more on such a carrier, even on one structure.", "Where this defect's charge is +4, +2 or +1, an atom has left its site, or a carrier lies some way off, so the defect has no clear centre. The size correction's point charge is then put at whichever of several places, among the defect's parts, makes the correction largest. One point charge describes so extended a defect only roughly, so those energies and their levels are less sure.", "At a charge of +3 and 0 at least one starting structure didn't settle, or rearranged the whole cell, and is left out. At a charge of 0 or above, the vacancy's holes can bond the anions around it in many ways. So further starting structures brought those anions together, or moved one towards the empty site. The most promising new structures, if any, were also relaxed in r²SCAN, and count where it finds them clearly lower. A still lower one isn't ruled out.", "In the study in r²SCAN, the last hole at a charge of +2 is bound hardly more deeply, if at all, than one that traps itself in the perfect crystal, which gains 0.95 eV with its self-interaction avoided. So it may belong or pass to the host, and that charge may not be stable. In our tests on nine oxides of Zn, Cd or main-group metals, DD-RSH-CAM's gap was always wider than the measured one, by 0.7 eV on average. So this gap may be too wide, and levels may lie nearer one edge or both than is given."], "on_the_method": {"known_error": "This sort of defect wasn't checked systematically, but donors' levels deeper than 0.1 eV were 0.4 eV from measured ones on average, and anion vacancies' 0.2 eV."}}, "run_times": {"this_property": ["Our DFT code, r²SCAN DFPT permittivity and Born charges with their ground state (32 atoms, 24 k-points, further k-points of its own for the field's response): 26 s on 16 vCPUs (AMD EPYC).", "Our DFT code, RPA@r²SCAN dielectric matrix at one q-point with its ground state (32 atoms, 3 k-points, 1,660 empty bands, 150 eV screening cutoff): 60 s on 16 vCPUs (AMD EPYC).", "Our DFT code, DD-RSH-CAM single point (32 atoms, 12 k-points): 87 s on 16 vCPUs (AMD EPYC).", "Our DFT code, DD-RSH-CAM's screened stand-in single point with band energies (32 atoms, 12 k-points, bands at 3 k-points): 2.0 min on 16 vCPUs (AMD EPYC).", "Our DFT code, r²SCAN single point (32 atoms, 24 k-points): 22 s on 4 vCPUs (AMD EPYC).", "Our DFT code, HSE06 single point with band energies (32 atoms, 12 k-points, bands at 3 k-points): 1.8 min on 16 vCPUs (AMD EPYC).", "Our DFT code, r²SCAN single point with band energies (32 atoms, 48 k-points, bands at 4 k-points): 25 s on 16 vCPUs (AMD EPYC).", "Our DFT code, r²SCAN DFPT Γ-point phonons, permittivity and Born charges with their ground state (32 atoms, 24 k-points, further k-points of its own for the field's response): 81 s on 16 vCPUs (AMD EPYC).", "pydefect, finite-size charge corrections, 56 runs: 2 to 5 s each on 4 vCPUs, summing to 2.4 min.", "Its runs, timed or not, include those on the perfect crystal, and the semilocal search for the defect's structures."]}}